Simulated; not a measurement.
{"formula": "Pb2SnS3", "space_group": "Imm2", "property": "Bader charges", "method": {"name": "r²SCAN+rVV10, with Bader's analysis of the density", "program": "our DFT code", "known_error": "In our tests on over 100 crystals, our DFT code's and VASP's mean charges of an element differed by 0.01 e in the median, and by about 0.3 e at most, in perchlorates, where our DFT code's match a calculation with all the electrons."}, "notes": ["A Bader charge is not an oxidation state: in a salt it's usually smaller, and in an alloy it also counts how the atoms share the space.", "Our own script averages the atoms' charges, and gives any maximum of the density on a bond between two like atoms of a non-metal or metalloid to those atoms.", "The values leave out spin–orbit coupling.", "The remaining notes are on the crystal's structure and ground state.", "Without spin–orbit coupling, the gap in r²SCAN+rVV10 of a compound of Pb, Bi or Po can be far wider than the real one, as it is in PbTe and Bi₂Te₃.", "With spin–orbit coupling a gap in r²SCAN+rVV10 is usually too narrow, so it needn't be nearer the real one than the gap without."], "structure": {"cell": {"a": 5.892, "b": 12.486, "c": 4.178}, "sites": [["Pb", "4d", 0, 0.3328, 0], ["Sn", "2a", 0, 0, 0.0127], ["S", "2b", 0, 0.5, 0.4853], ["S", "4d", 0, 0.1616, 0.4789]], "relaxed_in": "r²SCAN+rVV10", "starting_structure": "a calculated one from the Alexandria database"}, "values": {"mean_charges_e": {"Pb": 1.04, "Sn": 1.06, "S": -1.05}, "mean_basin_volumes_Å3": {"Pb": 24.2, "Sn": 22.6, "S": 27.5}}, "ground_state": {"method": "r²SCAN+rVV10", "program": "our DFT code", "energy_above_hull_meV_per_atom": 35, "magnetic_order": "none"}, "run_times": {"this_property": ["Our DFT code, r²SCAN+rVV10 single point with Bader charges (6 atoms, 243 k-points): 30 s on 4 vCPUs (Intel Xeon)."]}}